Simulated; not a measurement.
{"formula": "CuGa2AsS2", "space_group": "I-4m2", "property": "point defect", "of": {"defect": "Ga vacancy"}, "method": {"name": "r²SCAN supercell at one k-point, searched from several starting structures in PBEsol, corrected for its size, and set against HSE06's band edges", "program": "VASP 6.6.1, with our DFT code for the band edges and the permittivity, and pydefect 0.10.1 for the correction"}, "notes": ["Charges from +1 to −3 were calculated, in a supercell of 54 atoms whose images lie 11.5 Å apart. There, at one mean-value k-point, away from Γ, VASP relaxed 19 defect structures with PBEsol, and then, with r²SCAN, the best at each charge that the defect held. A relaxation stops, often at its first step in the second functional, once it is predicted to gain under 4 meV more in the first or 8 meV in the second, and that gain is counted. One that runs out of steps may have up to 50 meV left. The size correction (after Kumagai and Oba) uses a static permittivity of 9.9 to 11.4 by axis, from our DFT code's perturbation theory with r²SCAN. That functional gives this crystal a direct gap of only 0.40 eV, so the permittivity is a rough one, from a coarse k-mesh that avoids the points of high symmetry.", "At a charge of −1 or above, the vacancy's holes can bond the anions around it in many ways. So further starting structures brought those anions together, or moved one towards the empty site. The most promising new structures, if any, were also relaxed in r²SCAN, and count where it finds them clearly lower. A still lower one isn't ruled out.", "The remaining notes are on the crystal's structure and ground state.", "r²SCAN puts Cu's and Ag's filled d levels too high, so such a compound's gap is typically 0.6 to 1.1 eV too narrow, and can close."], "caution": "Some of these results are doubtful; see the notes after them.", "structure": {"cell": {"a": 3.841, "c": 16.24}, "sites": [["Cu", "2a", 0, 0, 0], ["Ga", "4e", 0, 0, 0.3393], ["As", "2c", 0, 0.5, 0.25], ["S", "4f", 0, 0.5, 0.5782]], "relaxed_in": "r²SCAN", "starting_structure": "a calculated one, made by putting other elements into a structure from the Materials Project or the Crystallography Open Database and relaxing it with the learned potential PET-OMat"}, "values": {"host_band_gap_eV": 1.16, "stable_charges": null, "transition_levels": [{"charges": "-1/-3", "above_valence_band_eV": null, "below_conduction_band_eV": null}], "formation_energy_with_fermi_level_at_valence_band_top_eV": {"-1": null, "-3": 4.21}, "formation_energy_with_fermi_level_in_mid_gap_eV": 2.46, "growth_for_these_energies": {"favours_the_defect": "most", "chemical_potentials_from_elements_at_0_K_eV": {"Ga": -0.91}, "in_equilibrium_with": ["the phases into which the crystal would decompose, in its place", "elemental As", "solid GaAs from the Materials Project"]}, "opposite_growth": {"chemical_potentials_from_elements_at_0_K_eV": {"Ga": -0.3}, "in_equilibrium_with": ["the phases into which the crystal would decompose, in its place", "solid CuGaS₂ from the Materials Project", "solid Cu₃Ga from the Materials Project", "solid GaS from the Materials Project"], "adds_to_formation_energy_eV": 0.61}}, "ground_state": {"method": "r²SCAN", "program": "our DFT code", "energy_above_hull_meV_per_atom": 39, "magnetic_order": "none"}, "notes_on_the_results": {"notes": ["Aligned by the mean electrostatic potential, HSE06's valence-band top lies 0.57 eV below r²SCAN's, and its conduction-band bottom 0.19 eV above r²SCAN's, whose gap is 0.40 eV with the supercell's settings. Unless it is said below, a deep level stays put while those edges move, so its depth changes by that edge's shift.", "At a charge of −3, its 2 nearest S (at first 2.34 Å away) move about 0.1 Å outwards, and its 2 nearest As (at first 2.41 Å away) move about 0.45 Å inwards. At a charge of +1, one S atom nearby moves 1.9 Å, into the empty site, and then has 2 As at 2.28 Å.", "These energies put the crystal 39 meV per atom above its competing phases of other formulas, so it is taken as level with them, which narrows the chemical potentials' range or fixes them.", "These further numbers aren't settled. By r²SCAN's own states, at +1, −1 and −3, (+1/−3) lies 0.39 eV above the valence-band top. With a calculated band mass of 0.64 free-electron masses, a hydrogen-like model would bind the hole at a charge of −2 by roughly 0.66 eV, though it doesn't hold for so tight an orbit.", "With the Fermi level at the conduction-band bottom, Cu on Ga's site and a distant vacancy of Cu together cost 0.7 eV less, so there this vacancy may turn into such a pair. A charge of −2 may be stable too, since there is only a bound on its energy. Whether a charge more positive than −1 is stable isn't known, since that turns on an energy that this method can't give.", "These numbers aren't settled, and are only for information. The charges that came out stable are +1 and −3. With the Fermi level at the valence-band top, the formation energy came out at 2.65 eV at a charge of +1 and 3.71 eV or less at −1. A bound isn't a run's energy, but that of the next charge with a weakly bound carrier added. Counted from the valence-band top, the runs put the level (+1/−3) at 0.39 eV.", "The size correction reaches 2.0 eV, so the energy at a charge of −3 is less sure. Only the nearest neighbours are listed, so longer bonds may be left out."], "on_the_method": {"known_error": "This sort of defect wasn't checked systematically, but donors' levels deeper than 0.1 eV were 0.4 eV from measured ones on average, and anion vacancies' 0.6 eV; formation energies were 0.5 eV off for Schottky and Frenkel pairs, nearly all in halides, and a like calculation of neutral oxygen vacancies was 0.8 eV off."}}, "run_times": {"this_property": ["Our DFT code, r²SCAN single point (6 atoms, 72 k-points): 6 s on 4 vCPUs (AMD EPYC).", "Our DFT code, HSE06 single point (6 atoms, 147 k-points): 26 s on 16 vCPUs (AMD EPYC).", "Our DFT code, r²SCAN single point with band energies (6 atoms, 144 k-points, bands at 4 k-points): 7 s on 4 vCPUs (AMD EPYC).", "Our DFT code, r²SCAN DFPT permittivity and Born charges with their ground state (6 atoms, 64 k-points): 2.8 min on 4 vCPUs (AMD EPYC).", "Our DFT code, r²SCAN DFPT Γ-point phonons with their ground state (6 atoms, 64 k-points): 12 min on 4 vCPUs (AMD EPYC).", "pydefect, finite-size charge corrections, 21 runs: 2 to 3 s each on 4 vCPUs (AMD EPYC), summing to 45 s.", "Its runs, timed or not, include those on the perfect crystal, and any on an element, but not those behind its hull of competing phases."]}}